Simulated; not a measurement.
{"formula": "Ti6Ir5Zn", "space_group": "C2/m", "property": "electric field gradients and quadrupole couplings", "method": {"name": "r²SCAN", "program": "dft", "known_error": "These runs use's own PAW data, which differ from the ground state's."}, "notes": ["The gradients are for atoms at rest. Vzz is the tensor's principal value of largest size. A coupling is the size of eQVzz/h, for the isotope's tabulated quadrupole moment Q (Stone, IAEA, INDC(NDS)-0833, 2021). A site's number counts its element's sites in the structure's order.", "Spin–orbit coupling is left out, which can move the gradients at and beside Ir. In our tests it moved some heavy elements' by next to nothing, and Bi's in Bi₂Se₃ by over half."], "caution": "Some of these results are doubtful; see the notes after them.", "values": {"sites": {"Ti1": {"Vzz_1e21_V_per_m2": 3.71, "asymmetry": 0.43, "isotope": "49Ti", "quadrupole_coupling_size_MHz": 22.2, "highest_NQR_line_MHz": 4.66}, "Ti2": {"Vzz_1e21_V_per_m2": 2.07, "asymmetry": 0.7, "isotope": "49Ti", "quadrupole_coupling_size_MHz": 12.3, "highest_NQR_line_MHz": 2.51}, "Ir1": {"Vzz_1e21_V_per_m2": 7.59, "asymmetry": 0.74, "Vzz_axis": "at 36° to its shortest bond (to Ti)", "isotope": "191Ir", "quadrupole_coupling_size_MHz": 150, "highest_NQR_line_MHz": 81.4}, "Ir2": {"Vzz_1e21_V_per_m2": 6.1, "asymmetry": 0.69, "Vzz_axis": "at 42° to its shortest bond (to Ti)", "isotope": "191Ir", "quadrupole_coupling_size_MHz": 120, "highest_NQR_line_MHz": 64.7}, "Ir3": {"Vzz_1e21_V_per_m2": -18.6, "asymmetry": 0.17, "Vzz_axis": "at 62° to its shortest bond (to Ti)", "isotope": "191Ir", "quadrupole_coupling_size_MHz": 368, "highest_NQR_line_MHz": 185}, "Zn": {"Vzz_1e21_V_per_m2": 1.67, "asymmetry": 0.07, "isotope": "67Zn", "quadrupole_coupling_size_MHz": 4.92, "highest_NQR_line_MHz": 1.47}}}, "structure": {"cell": {"a": 13.833, "b": 5.897, "c": 4.518, "beta": 103.33}, "sites": [["Ti", "4g", 0, 0.2518, 0], ["Ti", "8j", 0.1731, 0.2487, 0.6389], ["Ir", "2c", 0, 0, 0.5], ["Ir", "4i", 0.1586, 0, 0.1226], ["Ir", "4i", 0.3437, 0, 0.8937], ["Zn", "2d", 0, 0.5, 0.5]], "relaxed_in": "r²SCAN", "starting_structure": "a calculated one from the Alexandria database"}, "ground_state": {"method": "r²SCAN", "program": "dft", "energy_above_hull_meV_per_atom": 3, "magnetic_order": "none"}, "notes_on_the_results": {"notes": ["By Löwdin's projections in the DFT code, Ir1's d orbitals hold 8.00 electrons, and dxy + dx²−y² − (dxz + dyz)/2 − dz² is +0.04, with z along the axis of Vzz; Ir2's d orbitals hold 8.00 electrons, and dxy + dx²−y² − (dxz + dyz)/2 − dz² is 0.00, with z along the axis of Vzz; Ir3's d orbitals hold 7.98 electrons, and dxy + dx²−y² − (dxz + dyz)/2 − dz² is −0.10, with z along the axis of Vzz. These counts move charge from anions to cations, so they compare only between sites with like neighbours, and to about 0.03 electron. A positive imbalance makes Vzz more positive, but uneven p orbitals, which aren't counted, often outweigh it.", "The gradient at Ir1, Ir2 and Ir3 is less sure than the known error says.", "At Ti1, Ti2 and Zn, a coarser mesh of k-points may change the gradient by up to a quarter, or by 0.04 × 10²¹ V/m² where it is small."]}, "run_times": {"this_property": ["r²SCAN single point with electric field gradients (12 atoms, 1,125 k-points): 34 s on 16 vCPUs (Intel Xeon).", "r²SCAN single point with electric field gradients on a coarser k-mesh as a check (12 atoms, 540 k-points): 2.0 min on 4 vCPUs (Intel Xeon).", "r²SCAN single point (12 atoms, 540 k-points): 24 s on 16 vCPUs (AMD EPYC).", "Together these used 23 vCPU-minutes."]}}